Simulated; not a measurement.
{"material": "amorphous Zn₄₇Si₂₁Sn₁₇W₁₅ oxide", "nominal_atomic_percent": {"O": 62.69, "Si": 7.84, "Sn": 6.34, "W": 5.6, "Zn": 17.54}, "how_its_cells_were_made": "The learned potential PET-MAD-S 1.6 cooled 6 melts of about 101 atoms (starting temperature 2300 to 4000 K) at 52 to 88 K/ps, with its pressure corrected to DFT's, to 45% of their starting temperature, and then to 300 K in a few ps. VASP, in r²SCAN+rVV10 without spin, then relaxed each glass's atoms and volume at 0 K. Springs kept the hot anions from pairing. So fast a quench leaves more disorder than a real glass has, and the composition may really crystallise or unmix.", "cell": "Number 6 of 6. One cell's values scatter about the glass's.", "atoms_in_the_cell": {"O": 63, "Si": 8, "Sn": 6, "W": 6, "Zn": 17}, "structure": {"method": "A learned potential's quench, last relaxed in r²SCAN+rVV10 by our DFT code.", "cubic_cell_side_angstrom": 10.932, "positions_angstrom": {"O": [[9.32, 0.26, 6.61], [8.39, 7.59, 10.49], [7.4, 9.02, 4.31], [8.77, 1.83, 4.55], [0.58, 6.56, 5.27], [9.42, 8.57, 6.07], [5.65, 1.1, 7.88], [8.35, 1.39, 1.74], [10.31, 4.4, 3.55], [9.39, 3.28, 7.81], [8.12, 5.08, 5.93], [6.15, 5.97, 3.78], [4.4, 8.92, 7.37], [10.29, 10.63, 4.26], [0.89, 1.94, 8.95], [3.16, 6.52, 4.11], [9.36, 6.89, 3.64], [0.76, 7.87, 7.97], [0.25, 1.88, 5.56], [2.94, 8.21, 10.32], [6.32, 5.95, 0.33], [4.89, 5.28, 6.06], [5.82, 1.18, 0.72], [0.21, 8.41, 10.56], [8.34, 5.13, 9.65], [10.87, 0.55, 0.33], [2.8, 5.84, 1.05], [3.58, 1.37, 2.31], [7.27, 6.56, 8.04], [4.73, 4.18, 1.82], [6.0, 8.5, 9.74], [10.72, 6.08, 1.34], [3.88, 3.05, 7.23], [8.6, 4.86, 1.82], [6.02, 0.21, 3.4], [2.68, 6.3, 7.38], [6.7, 3.89, 7.85], [9.69, 9.39, 2.07], [2.51, 3.9, 4.18], [7.52, 10.57, 10.75], [7.11, 3.42, 3.4], [7.43, 9.62, 7.51], [0.95, 5.74, 9.66], [10.44, 3.37, 0.04], [1.64, 10.07, 9.01], [3.99, 0.71, 5.84], [2.47, 10.71, 0.46], [1.75, 10.54, 2.91], [5.89, 2.55, 5.62], [7.77, 2.3, 10.23], [6.62, 8.76, 1.74], [9.89, 9.62, 8.55], [9.98, 5.88, 7.5], [4.69, 3.4, 10.07], [4.33, 10.45, 9.76], [1.21, 4.32, 7.08], [4.88, 6.11, 9.19], [2.23, 2.68, 0.42], [4.25, 9.7, 2.03], [1.26, 7.84, 2.57], [10.88, 2.02, 2.6], [4.74, 8.72, 4.53], [2.03, 8.96, 5.25]], "Si": [[9.01, 9.68, 7.16], [0.36, 9.02, 9.04], [7.46, 1.18, 0.38], [2.85, 9.84, 10.09], [3.05, 10.8, 2.01], [9.8, 5.7, 2.67], [4.77, 1.82, 6.63], [9.91, 0.9, 5.27]], "Sn": [[9.03, 2.95, 2.79], [10.84, 0.02, 2.32], [1.4, 7.12, 0.55], [6.43, 4.46, 5.05], [4.3, 2.48, 0.87], [5.73, 10.03, 8.32]], "W": [[5.99, 9.39, 3.33], [0.68, 2.1, 10.68], [0.93, 5.98, 7.89], [1.7, 7.53, 4.29], [6.91, 6.9, 9.78], [8.35, 4.68, 7.85]], "Zn": [[4.37, 5.3, 10.91], [0.95, 2.94, 4.01], [3.16, 4.92, 2.74], [2.96, 4.29, 5.96], [9.43, 6.66, 5.67], [6.85, 1.6, 4.24], [8.55, 9.16, 0.62], [6.54, 5.12, 2.08], [4.92, 6.9, 5.01], [9.65, 5.12, 0.02], [3.61, 9.84, 5.84], [6.22, 2.51, 9.22], [3.75, 7.5, 8.5], [4.78, 4.63, 8.01], [9.29, 8.88, 3.96], [0.25, 2.66, 7.3], [5.58, 9.97, 0.45]]}}, "density": {"method": "The volume that VASP's r²SCAN+rVV10 gave after the learned potential's quench.", "known_error": "It was 4% from the measured density (root mean square) in 45 oxide glasses and dense films.", "g_per_cm3": 5.29}, "thermal_conductivity": {"method": "Calculated by the harmonic theory of Allen and Feldman, in r²SCAN+rVV10 without spin, by our plane-wave PAW DFT code. That relaxed the cell's atoms again at its volume, to 0.003 eV/Å, and found its force constants by perturbation theory, at 500 eV and Γ. They were interpolated to 4×4×4 wavevectors, with the long-ranged forces of the Born charges. A mode's diffusivity sums its couplings to the others by the heat flux, and we gave that sum's delta function a Gaussian's standard deviation of 1.1 meV, which is four spacings of the lower half of the modes. The modes have Bose–Einstein statistics, and the structure is frozen at every temperature. Anharmonicity, the long free paths of sound waves, any electrons' heat and a film's interfaces are left out.", "known_error": "It usually reads low, and it failed its check on films. For about 55 bulk oxide glasses at room temperature, it gave a median 0.8 of the measured value, and 0.65 to 1.1 for eight in ten. About a quarter of those were measured as diffusivities, which we multiplied by our own heat capacities. For 19 oxide and nitride films the median was 0.8 too, but that range was 0.5 to 1.6, and it predicted the changes between one laboratory's films no better than assuming none. In–Zn and In–Ga–Zn oxides read 0.45 to 0.75, and no oxide of Hf or Zr could be checked. Other temperatures are nearly unchecked, and the cold values can be much lower still, as Si₃N₄'s was at 100 K.", "cautions": ["Some of these results are doubtful; see the notes after them."], "at_300_k_w_per_m_k": 0.607, "along_x_y_and_z_at_300_k_w_per_m_k": [0.603, 0.61, 0.606], "by_temperature_w_per_m_k": {"100 K": 0.371, "150 K": 0.47, "200 K": 0.533, "250 K": 0.576, "300 K": 0.607, "400 K": 0.647, "500 K": 0.67, "600 K": 0.685}, "notes_on_the_results": {"cautions": ["In this cell, some interpolated modes away from Γ are imaginary, and are left out."]}}, "dielectric_response": {"method": "Perturbation theory in r²SCAN+rVV10 by our DFT code, on a shifted 2×2×2 mesh, with the ions' part from the harmonic modes at Γ. One soft mode can dominate that part in a cell.", "known_error": "These weren't themselves checked against measurements. In 356 oxide cells both constants were a median 2% above those of a method in VASP, whose static constant erred by about 25% against measured oxides. That one was 1.6 to 1.8 times too high for five of nine films with much La or Zr, and only 0.4 to 0.6 of the four highest measured constants, those of Nb₂O₅, SrTa₂O₆, LaLuO₃ and a bismuth borate.", "electronic_dielectric_constant": 3.49, "static_dielectric_constant": 11.2, "mean_born_charges_e": {"O": -1.88, "Si": 3.31, "Sn": 3.98, "W": 5.11, "Zn": 2.21}}, "run_times": ["r²SCAN+rVV10 relaxation, perturbation theory with a field and Allen–Feldman sums in our DFT code (100 atoms): 556 s on 16 vCPUs (AMD EPYC)."]}